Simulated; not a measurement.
{"formula": "BaTa2Se6", "space_group": "P-31m", "property": "relaxed structure and formation energy", "method": {"name": "r²SCAN+rVV10", "program": "dft"}, "notes": ["A learned potential took the relaxation's first steps, and DFT finished it. No distortion of lower symmetry was looked for, except any that an order of spins or orbitals brings, so the crystal may be unstable against one.", "The values with spin–orbit coupling rest on a further run, with no atom moved. All the others leave it out.", "The hull is built from a list of measured and predicted phases of these elements, in the same method. Most of those were relaxed by a learned potential and then loosely by DFT, which in a few left the potential's cell as it was.", "In our tests the cohesive energies of 22 transition metals missed by 0.4 eV per atom on average, and a compound carries its elements' errors in proportion.", "The formation energy is relative to bcc Ba, bcc Ta and trigonal Se.", "Our list of phases has no other structure of this formula, so none was compared.", "The gap in r²SCAN+rVV10 is typically 20 to 30% too narrow, by our tests."], "values": {"formation_energy_eV_per_atom": -1.116, "energy_above_hull_meV_per_atom": 93, "cohesive_energy_eV_per_atom": 5.02, "band_gap_eV": 1.26, "gap_is_direct": false, "least_direct_gap_eV": 1.28, "density_g_per_cm3": 6.09, "volume_Å3_per_atom": 29.46, "magnetic_order": "none", "formation_energy_with_spin_orbit_eV_per_atom": -1.116, "band_gap_with_spin_orbit_eV": 1.18, "least_direct_gap_with_spin_orbit_eV": 1.22, "dimensions_of_bonding": 3, "is_polar": false, "nearest_neighbours_Å": {"Ta–Se": 2.56, "Ba–Se": 3.28}, "neighbours": {"Ba": "6 Se at 3.28 Å [BaSe₆ octahedron]", "Ta": "6 Se at 2.56 Å [TaSe₆ octahedron, angles 82 to 107°]", "Se": "2 Ta at 2.56 Å (98° apart) and 1 Ba at 3.28 Å"}, "shortest_distances_of_other_pairs_Å": {"Ta–Ta": 3.88}, "lowest_mixture_of_other_formulas": [{"formula": "Ba3Ta2Se8", "space_group": "P2", "share_of_atoms": 0.481, "formation_energy_eV_per_atom": -1.608, "structure_is_by_analogy": true}, {"formula": "TaSe3", "space_group": "P2_1/m", "share_of_atoms": 0.296, "formation_energy_eV_per_atom": -0.762, "structure_is_from": "the Materials Project"}, {"formula": "TaSe2", "space_group": "P6_3/mmc", "share_of_atoms": 0.222, "formation_energy_eV_per_atom": -0.938, "structure_is_from": "the Materials Project"}], "energy_above_that_mixture_meV_per_atom": 93}, "structure": {"cell": {"a": 6.725, "c": 6.77}, "sites": [["Ba", "1a", 0, 0, 0], ["Ta", "2d", "1/3", "2/3", 0.5], ["Se", "6k", 0.4034, 0, 0.272]], "relaxed_in": "r²SCAN+rVV10", "before_relaxation": {"source": "a calculated one from the Alexandria database", "space_group": "P-31m", "cell": {"a": 6.793, "c": 6.94}, "sites": [["Ba", "1a", 0, 0, 0], ["Ta", "2d", "1/3", "2/3", 0.5], ["Se", "6k", 0.4039, 0, 0.2763]]}}, "notes_on_the_results": {"notes": ["Through its 6 Se, Ba shares corners with 12 Ta. Through its 6 Se, Ta shares edges with 3 Ta, and corners with 6 Ba.", "No moments survive from a start with parallel spins.", "The band gap is indirect, from a point near k = (0.26, 0, 0) to a point near k = (0.33, 0, 0). At their nearest, the two edges' k-points lie 0.08 Å⁻¹ apart. The least direct gap lies at a point near k = (0.3, 0, 0). Here k is in the reciprocal axes of the conventional cell."], "on_the_method": {"known_error": "On compounds with a large volume per atom in our tests, it missed measured formation enthalpies by 0.06 eV per atom and volumes by 1.7% on average. Its competing phases and elements may have used any of our builds. Put on one zero, their energies agreed within 0.13 meV per atom in nine of ten, but about one magnetic run in fifty ended in another state."}}, "run_times": {"relaxation_and_ground_state": ["The learned potential PET-MAD, first guess at the structure, which DFT may not use (9 atoms): 16 s on 4 vCPUs (AMD EPYC).", "r²SCAN+rVV10 single point, 3 runs (9 atoms): from 6 s (3×3×3 k-mesh) to 14 s (4×4×4 k-mesh, spin-polarised) on 4 vCPUs (AMD EPYC), summing to 31 s.", "r²SCAN+rVV10 relaxation (9 atoms, 4×4×4 k-mesh, 6 steps): 16 s on 4 vCPUs (AMD EPYC).", "r²SCAN+rVV10 single point with band energies, 3 runs (9 atoms, 4×4×4 k-mesh): from 12 s (bands at 36 k-points) to 16 s (bands at 46 k-points) on 4 vCPUs (AMD EPYC), summing to 43 s.", "r²SCAN+rVV10+SOC single point with band energies (9 atoms, 3×3×3 k-mesh, bands at 12 k-points): 8 s on 16 vCPUs (AMD EPYC).", "Together these used 9.2 vCPU-minutes."]}}